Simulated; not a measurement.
{"formula": "Ba3UN4", "space_group": "Fmm2", "property": "refractive index and optical absorption", "method": {"name": "r²SCAN by independent particles, moved to HSE06's gap, without excitons, local fields, phonons or spin–orbit coupling", "program": "dft", "known_error": "In our tests on 54 crystals with direct gaps over 1.2 eV, it missed the refractive index measured below the gap by 3% on average, while Abbe numbers were about a quarter too high, and absorption near the edge was often only half the measured."}, "notes": ["The onsets share the error of HSE06's gap. In our three tests on gaps that end in an empty f level, HSE06 without spin–orbit coupling lay 0 to 1.1 eV above the measured optical gap.", "The remaining notes are on the crystal's structure and ground state.", "In our tests against measurement, r²SCAN bound U₂N₃ too strongly, by 0.12 to 0.15 eV per atom, though it had UN's formation energy right.", "With spin–orbit coupling a gap in r²SCAN is usually too narrow, so it needn't be nearer the real one than the gap without."], "caution": "Some of these results are doubtful; see the notes after them.", "structure": {"cell": {"a": 7.815, "b": 11.07, "c": 7.71}, "sites": [["Ba", "4a", 0, 0, 0], ["Ba", "8b", 0.25, 0.25, 0.2463], ["U", "4a", 0, 0, 0.5157], ["N", "8c", 0, 0.1817, 0.4914], ["N", "8d", 0.2028, 0, 0.6999]], "relaxed_in": "r²SCAN", "starting_structure": "a calculated one, made by putting other elements into a structure from the Materials Project or the Crystallography Open Database and relaxing it with the learned potential PET-OMat"}, "values": {"refractive_index_at_long_wavelengths": 2.52, "electronic_permittivity": 6.33, "refractive_index_at_589_nm": 2.8, "refractive_index_at_589_nm_by_polarisation": {"along a": 2.79, "along b": 2.86, "along c": 2.73}, "birefringence_at_long_wavelengths": 0.132, "birefringence_at_589_nm": 0.13, "abbe_number": null, "onset_of_direct_absorption_at_1_per_μm_eV": 2.23, "onset_above_band_gap_eV": 0.42, "onset_of_direct_absorption_at_10_per_μm_eV": 2.74, "direct_absorption_at_589_nm_per_μm": 0.51, "efficiency_of_an_ideal_solar_cell_0.5_μm_thick_by_direct_absorption_percent": 17.3}, "ground_state": {"method": "r²SCAN", "program": "dft", "energy_above_hull_meV_per_atom": 0, "magnetic_order": "none"}, "notes_on_the_results": {"notes": ["Every transition is moved up by 0.86 eV, which makes the least direct gap 1.82 eV, as in HSE06. That is also its band gap.", "The transition across r²SCAN's least direct gap, at Γ, is forbidden or nearly so: its Kane energy 2|p|²/m is under 0.01 eV. No transition at that point up to 3.0 eV higher has a mean Kane energy of 1 eV.", "Direct absorption that is under 1 per μm, but can still matter in a thick piece, begins at the least direct gap of 1.82 eV.", "Some polarisation reaches 1 per μm at 1.99 eV, and at 2.25 eV all of them do, a spread of 0.26 eV. By axis, it is first reached at 2.25 eV along a, 1.99 eV along b and 2.24 eV along c.", "Up to 9 eV, the mean ε₂, smoothed by 0.1 eV, has peaks of 6.8 at 4.3 eV, 5.7 at 6.2 eV and 5.0 at 8.6 eV.", "Light of 589 nm lies above the direct gap, so the index there is the real part of a complex one, which we haven't tested and which can change fast with the wavelength. The mean index rises by 0.3346 from 656 to 486 nm, for an Abbe number of 5.4, which doesn't count, since the crystal absorbs at or near those wavelengths.", "Sunlight (AM1.5G) offers 19.2 mA/cm² above the band gap of 1.82 eV, of which a film 500 nm thick on a mirror, with no reflection at its front, absorbs 12.4. With only the radiative loss of a perfect absorber with that gap, a film's efficiency would be 17.3%.", "With an empty 5f shell, the real absorption can begin far under HSE06's gap. UO₃'s begins about 1 eV under it (Wei et al., Chem. Sci. 16, 6744, 2025), and uranyl salts absorb from 2.5 eV (Skrodzki et al., Sci. Rep. 8, 11629, 2018), though our HSE06 gives UO₂F₂ a gap of 5.0 eV. If p, d or f levels of uranium form a band edge, spin–orbit coupling mixes them, which can brighten a weak or forbidden transition, though not one that parity forbids, and can shrink the spread between polarisations. r²SCAN misplaces the f levels of uranium, so the transitions from or to them are unreliable.", "Spin–orbit coupling, which is left out, narrows the least direct gap by 0.09 eV, and may move the onsets by as much.", "The remaining notes are on the crystal's structure and ground state.", "At its size, the gap in r²SCAN is typically 20 to 40% too narrow, by our tests, and can be under half the real one."]}, "run_times": {"this_property": ["HSE06 single point with band energies (8 atoms, 5×5×5 k-mesh, bands at 9 k-points): 3.7 min on 16 vCPUs (AMD EPYC).", "r²SCAN single point with independent-particle optics (8 atoms, 200 k-points, 100-point k-mesh for the optics, 92 bands, k·p interpolation between the k-points): 33 s on 4 vCPUs (AMD EPYC).", "r²SCAN single point with independent-particle optics (8 atoms, 200 k-points, 1 k-point for the optics, 39 empty bands): 21 s on 4 vCPUs (AMD EPYC).", "Together these used 63 vCPU-minutes."]}}